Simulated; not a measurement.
{"formula": "Mn2SnF8", "space_group": "C2/m", "property": "band gap", "method": {"name": "HSE06, without phonons or spin–orbit coupling, but for the values that name the coupling", "program": "dft", "known_error": "We have no test on such magnets, and in our tests on 44 magnetic insulators of 3d metals HSE06 missed the measured gap by 0.7 eV on average."}, "notes": ["Whether the gap is direct is judged in the zone of the magnetic cell, which is twice as large as the crystal's primitive cell and folds its bands.", "Excitations within a partly filled d shell can absorb light far below this gap.", "That is with the moments along c, and is only an estimate, since a magnet's band edges may be other states in the two methods.", "The remaining notes are on the crystal's structure and ground state.", "r²SCAN+U can choose the wrong magnetic order, or give one to a crystal that really has none."], "values": {"band_gap_eV": 3.99, "gap_type": "indirect, but nearly direct", "least_direct_gap_eV": 4.01, "band_gap_with_spin_orbit_eV": 3.99, "sizes_of_the_largest_moments_within_atomic_spheres_μB": {"Mn": 4.26}}, "structure": {"cell": {"a": 9.193, "b": 7.054, "c": 4.43, "beta": 104.09}, "sites": [["Mn", "4i", 0.3584, 0, 0.6703], ["Sn", "2a", 0, 0, 0], ["F", "4i", 0.1388, 0, 0.7296], ["F", "4i", 0.4075, 0, 0.2171], ["F", "8j", 0.1289, 0.1998, 0.2443]], "relaxed_in": "r²SCAN+U (U = 1.7 eV on Mn)", "starting_structure": "a calculated one from the Alexandria database"}, "ground_state": {"method": "r²SCAN+U", "program": "dft", "energy_above_hull_meV_per_atom": 44, "band_gap_eV": 2.9, "band_gap_with_spin_orbit_eV": 2.9, "magnetic_order": "antiferromagnetic"}, "notes_on_the_results": {"notes": ["Spin–orbit coupling doesn't change the gap in r²SCAN+U on this structure, and so is taken not to change HSE06's."]}, "run_times": {"this_property": ["HSE06 single point with band energies (22 atoms, 36 k-points, bands at 6 k-points, spin-polarised): 71 s on 16 vCPUs (AMD EPYC)."]}}